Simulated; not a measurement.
{"formula": "BaUCuAs3", "space_group": "Cmcm", "property": "relaxed structure and formation energy", "method": {"name": "r²SCAN+rVV10", "program": "dft", "known_error": "On compounds of Pa to Cm in our tests, with or without rVV10, it missed over 50 measured formation enthalpies by 0.07 to 0.08 eV per atom and 147 volumes by 2.2% on average. Its competing phases and elements may have used any of our builds. Put on one zero, their energies agreed within 0.13 meV per atom in nine of ten, but about one magnetic run in fifty ended in another state."}, "notes": ["A learned potential took the relaxation's first steps, and DFT finished it. No distortion of lower symmetry was looked for, except any that an order of spins or orbitals brings, so the crystal may be unstable against one.", "The values with spin–orbit coupling rest on a further run, with no atom moved and the spins started along c. All the others leave it out. With Pa to Cm we haven't tested the coupling's effect on the formation energy against measurement, and it can differ much between functionals and between programs.", "The hull is built from a list of measured and predicted phases of these elements, in the same method. Most of those were relaxed by a learned potential and then loosely by DFT, which in a few left the potential's cell as it was.", "In our tests the cohesive energies of 22 transition metals missed by 0.4 eV per atom on average, and a compound carries its elements' errors in proportion.", "In our tests the cohesive energies of Th to Cm missed by up to 1 eV per atom.", "A label such as As1 counts that element's sites, in the structure's order.", "Our list of phases has no other structure of this formula, so none was compared.", "A partly filled 5f shell has several states in r²SCAN, and a calculation can end in one that is up to 0.1 eV per atom above the lowest, with another gap and another ranking of the magnetic orders. In our tests, r²SCAN's volumes for metals with moments on uranium ran from 4% too small to 7% too large.", "The moments on uranium are the spins alone, without the orbital moment, which opposes the spin and is usually as large or larger. The real moments on uranium, and their order, may be quite different, and in many such metals they vanish.", "Uranium has no stable isotope, so this crystal is radioactive.", "Its gap is called direct or indirect in the zone of the magnetic cell, which is twice as large as the crystal's primitive cell and folds its bands.", "r²SCAN+rVV10 can choose the wrong magnetic order, or give one to a crystal that really has none."], "caution": "Some of these results are doubtful; see the notes after them.", "values": {"formation_energy_eV_per_atom": -0.869, "energy_above_hull_meV_per_atom": 40, "cohesive_energy_eV_per_atom": 4.46, "band_gap_eV": 0.07, "gap_is_direct": true, "least_direct_gap_eV": 0.07, "density_g_per_cm3": 7.38, "volume_Å3_per_atom": 24.89, "magnetic_order": "antiferromagnetic", "kind_of_order_is_decided_in_this_method": true, "net_moment_μB_per_formula_unit": 0.0, "formation_energy_with_spin_orbit_eV_per_atom": -0.896, "band_gap_with_spin_orbit_eV": 0.0, "dimensions_of_bonding": 3, "is_polar": false, "nearest_neighbours_Å": {"Cu–As": 2.42, "U–As": 2.73, "Ba–As": 3.27}, "neighbours": {"Ba": "8 As (2 at 3.27, 4 at 3.42 and 2 at 3.55 Å)", "U": "6 As (2 at 2.73 and 4 at 2.78 Å) and 4 Cu at 3.36 Å [UAs₆ octahedron, angles 83 to 97°]", "Cu": "4 As (2 at 2.42 and 2 at 2.46 Å) and 4 U at 3.36 Å [CuAs₄ tetrahedron, angles 107 to 116°]", "As1": "2 Cu at 2.46 Å (116° apart), 2 U at 2.73 Å and 2 Ba at 3.27 Å", "As2": "1 Cu at 2.42 Å, 2 U at 2.78 Å and 3 Ba (2 at 3.42 and 1 at 3.55 Å)"}, "shortest_distances_of_other_pairs_Å": {"Ba–Cu": 3.71}, "lowest_mixture_of_other_formulas": [{"formula": "Ba2Cu3As4", "space_group": "Ibam", "share_of_atoms": 0.5, "formation_energy_eV_per_atom": -0.704, "structure_is_by_analogy": true}, {"formula": "U3As4", "space_group": "I-43d", "share_of_atoms": 0.324, "formation_energy_eV_per_atom": -1.047, "structure_is_from": "the Materials Project"}, {"formula": "BaUAs2", "space_group": "R-3m", "share_of_atoms": 0.111, "formation_energy_eV_per_atom": -1.247, "structure_is_from": "Alexandria"}, {"formula": "Ba3As4", "space_group": "Fdd2", "share_of_atoms": 0.065, "formation_energy_eV_per_atom": -1.213, "structure_is_by_analogy": true}], "energy_above_that_mixture_meV_per_atom": 40}, "structure": {"cell": {"a": 4.163, "b": 13.798, "c": 10.399}, "sites": [["Ba", "4c", 0, 0.2559, 0.25], ["U", "4a", 0, 0, 0], ["Cu", "4c", 0, 0.5332, 0.25], ["As", "4c", 0, 0.9385, 0.25], ["As", "8f", 0, 0.3732, 0.5535]], "relaxed_in": "r²SCAN+rVV10", "before_relaxation": {"source": "a calculated one from the Alexandria database", "space_group": "Cmcm", "cell": {"a": 4.2, "b": 14.015, "c": 10.453}, "sites": [["Ba", "4c", 0, 0.2549, 0.25], ["U", "4a", 0, 0, 0], ["Cu", "4c", 0, 0.5306, 0.25], ["As", "4c", 0, 0.9371, 0.25], ["As", "8f", 0, 0.3754, 0.5528]]}}, "notes_on_the_results": {"notes": ["Through its 8 As, Ba shares faces with 2 Ba, edges with 4 Ba, 6 U and 3 Cu, and corners with 4 U and 4 Cu. Through its 6 As, U shares edges with 6 Ba, 2 U and 4 Cu, and corners with 4 Ba and 2 U (U–As–U 144°). Through its 4 As, Cu shares edges with 3 Ba and 4 U, and corners with 4 Ba and 2 Cu (Cu–As–Cu 116°).", "The formation energy is relative to bcc Ba, α-U, fcc Cu and grey As.", "Only some starts reach its moments, and DFT often gives such a metal moments that the real one lacks, so this one's may not be real.", "With spin–orbit coupling any gap is at most 0.02 eV.", "In r²SCAN+rVV10, a gap as narrow as this crystal's is often half the real one, or less.", "Spin–orbit coupling takes its largest spin moment from 0.70 to 0.31 μB."]}, "run_times": {"relaxation_and_ground_state": ["The learned potential PET-OMat, first guess at the structure, which DFT may not use (12 atoms): 11 s on 4 vCPUs (Intel Xeon).", "r²SCAN+rVV10 single point, 6 runs (12 atoms, 48 k-points): from 19 s (light settings) to 81 s (spin-polarised) on 4 vCPUs (Intel Xeon), summing to 6.3 min.", "r²SCAN+rVV10 single point, 11 runs: from 11 s (12 atoms, 192 k-points) to 57 s (24 atoms, 24 k-points, spin-polarised, light settings) on 16 vCPUs, summing to 5.5 min.", "r²SCAN+rVV10 relaxation, 5 runs (spin-polarised): from 4.2 min to 8.3 min (both of those: 12 atoms, 80 k-points, 5 steps) on 16 vCPUs (AMD EPYC), summing to 28 min.", "r²SCAN+rVV10 single point (12 atoms, 48 k-points, spin-polarised, light settings): 52 s on 4 vCPUs (Intel Xeon).", "r²SCAN+rVV10 relaxation, with its SCF unconverged (12 atoms, 80 k-points, spin-polarised, 2 steps): 9.5 min on 16 vCPUs (Intel Xeon).", "r²SCAN+rVV10 single point with band energies, 3 runs (24 atoms, spin-polarised): from 57 s (48 k-points, bands at 15 k-points) to 4.5 min (72 k-points, bands at 130 k-points) on 16 vCPUs, summing to 7.9 min.", "r²SCAN+rVV10+SOC single point with band energies (24 atoms, 48 k-points, bands at 15 k-points): 6.3 min on 16 vCPUs (Intel Xeon).", "Together these used 16 vCPU-hours."]}}